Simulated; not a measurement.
{"material": "Pmc2₁ ScAlN₂(010) on Fm-3m ZrN(100)", "what": "A dielectric film's permittivity, and the inverse capacitance of its ideal interface, calculated in r²SCAN+rVV10", "check_against_measurements": "The interface capacitance from this method failed its check against measurements, so it is only an ideal, abrupt interface's and shouldn't be taken for a real device's. On six measured capacitors it did worse than guessing, being about 60 m²/F too low for two of amorphous Al₂O₃, for which sapphire stood in, and from 7 too low to 9 too high for the others. The permittivities were far better than guessing, but also missed the bars that were set beforehand: the static one through a few crystals with soft modes, and the electronic one narrowly.", "cell": {"method": "Both lattices are from r²SCAN+rVV10 in VASP, and the electrode is strained to fit the film. This is the pair's smallest fit, whose faces needn't be those that would grow. The learned potential PET-MAD, with D3's dispersion, relaxed 32 placings and chose the endings and how the two lie. r²SCAN+rVV10 in our DFT code then relaxed the stack to 0.01 eV/Å, within any symmetry that it nearly had, and with the electrode's last 3 Å held where that potential left it. The DFT runs have no spin. It wasn't searched for unstable modes, and nothing tests whether the two would react.", "film": {"bulk_lattice_lengths_A": [3.322, 5.916, 4.934], "atoms": 64, "thickness_between_outer_atoms_A": 21.5, "plane_at_the_interface_before_relaxing": "2 N and 2 Sc"}, "electrode": {"bulk_lattice_lengths_A": [4.58, 4.58, 4.58], "atoms": 30, "thickness_between_outer_atoms_A": 9.4, "plane_at_the_interface_before_relaxing": "3 Zr and 3 N", "strain_in_the_plane": "+2.6% and +1.6%"}, "shortest_distance_across": "2.38 Å, from the electrode's Zr to the film's N"}, "warnings": ["The film is one ordered cell that stands in for an alloy, and its face is named on that cell's axes."], "with_frozen_ions": {"method": "r²SCAN+rVV10, with electrons and then holes drawn in by a charged sheet over the film. The ions are frozen.", "program": "our DFT code", "no_value": "The gate changed the filling of the film's own levels by more than our limit, which is 2% of the added carriers, with both electrons and holes. That says nothing of a real stack's leakage, since this functional's gaps are too narrow and the levels may belong to the film's cut faces."}, "bulk_crystal": {"method": "The dielectric response of the film's bulk crystal in r²SCAN+rVV10, along the film's normal, at 0 K and in a fixed cell", "program": "our DFT code", "known_error": "Against measurements, the electronic value was 5% too high on average (41 crystals). The static one was a median of 5% off (43), but up to 60% too high where a mode is soft, and over three times too high in rutile.", "pressure_at_this_lattice_GPa": -0.7, "static_permittivity": 9.84, "electronic_permittivity": 5.24}, "structure": {"about": "As relaxed above. The first 64 atoms are the film's.", "cell_in_the_plane_A": [[3.322, 0.0], [0.0, 9.868]], "symbols": "Sc N Al N N Al N Sc Sc N Al N N Al N Sc Sc N Al N N Al N Sc Sc N Al N N Al N Sc Sc N Al N N Al N Sc Sc N Al N N Al N Sc Sc N Al N N Al N Sc Sc N Al N N Al N Sc Zr N Zr N Zr N Zr N Zr N Zr N Zr N Zr N Zr N Zr N Zr N Zr N Zr N Zr N Zr N", "positions_A": "3.22 9.82 38.96; 3.22 2.85 38.92; 1.56 2.40 38.08; 1.56 0.48 37.94; 1.56 2.94 36.27; 1.56 4.82 36.15; 3.22 0.29 35.24; 3.22 2.45 35.20; -0.10 -0.02 33.12; -0.10 2.76 33.08; 1.56 2.36 32.15; 1.56 0.48 32.04; 1.56 2.94 30.38; 1.56 4.82 30.26; -0.10 0.29 29.34; -0.10 2.45 29.30; -0.10 -0.02 27.22; -0.10 2.76 27.18; 1.56 2.36 26.26; 1.56 0.48 26.13; 1.56 2.95 24.49; 1.56 4.83 24.36; -0.10 0.27 23.43; -0.10 2.42 23.42; -0.08 -0.02 21.29; -0.09 2.72 21.33; 1.57 2.29 20.42; 1.59 0.42 20.18; 1.53 2.94 18.72; 1.57 4.77 18.58; 0.02 0.55 17.44; 3.13 2.66 17.58; 3.22 4.88 38.96; 3.22 7.78 38.92; 1.56 7.34 38.08; 1.56 5.41 37.94; 1.56 7.88 36.27; 1.56 9.75 36.15; 3.22 5.23 35.24; 3.22 7.38 35.20; -0.10 4.92 33.12; -0.10 7.70 33.08; 1.56 7.29 32.15; 1.56 5.41 32.04; 1.56 7.88 30.38; 1.56 9.76 30.26; -0.10 5.23 29.34; -0.10 7.38 29.29; -0.10 4.92 27.22; -0.10 7.69 27.17; 1.56 7.29 26.25; 1.56 5.41 26.14; 1.56 7.86 24.47; 1.56 9.74 24.36; -0.10 5.25 23.43; -0.10 7.41 23.37; -0.09 4.92 21.34; 3.21 7.72 21.24; 1.54 7.36 20.31; 1.58 5.48 20.27; 1.46 7.88 18.46; 1.63 -0.03 18.31; -0.04 5.04 17.60; 3.07 7.11 17.51; 0.55 7.91 6.18; 2.21 6.26 6.00; 2.21 6.26 8.35; 0.55 7.90 8.32; 0.55 7.89 10.57; 2.21 6.24 10.62; 2.22 6.20 12.90; 0.55 7.90 12.77; 0.63 7.96 14.86; 2.23 6.39 15.25; 0.55 4.62 6.18; 2.21 2.97 6.00; 2.21 2.97 8.35; 0.55 4.62 8.32; 0.54 4.61 10.62; 2.21 2.98 10.67; 2.20 2.98 13.01; 0.55 4.60 12.94; 0.44 4.77 15.26; 2.29 2.93 15.36; 0.55 1.33 6.18; 2.21 9.55 6.00; 2.21 9.55 8.35; 0.55 1.33 8.32; 0.55 1.36 10.59; 2.21 9.56 10.57; 2.22 9.62 12.78; 0.54 1.35 12.90; 0.50 1.11 15.18; 2.20 9.51 14.99"}, "run_times": ["structure search with the learned potential PET-MAD and D3 (94 atoms): 95 s on 16 vCPUs (Intel Xeon).", "r²SCAN+rVV10 relaxation of the stack in our DFT code (94 atoms): 269 s on 16 vCPUs (AMD EPYC).", "r²SCAN+rVV10 gating of the stack in our DFT code, with no result: 377 s on 16 vCPUs (AMD EPYC).", "r²SCAN+rVV10 gating of the stack with frozen ions in our DFT code (94 atoms): 347 s on 16 vCPUs (AMD EPYC).", "r²SCAN+rVV10 dielectric response of the bulk crystal in our DFT code (8 atoms): 21 s on 16 vCPUs (AMD EPYC)."]}